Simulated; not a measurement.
{"formula": "Zr4Cu2S", "space_group": "C2/m", "property": "electric field gradients and quadrupole couplings", "method": {"name": "r²SCAN", "program": "dft", "known_error": "In our tests on 74 crystals, 83 quadrupole couplings of various elements lay typically 10% from the measured ones, and within 25% four times in five, though small ones can be far off."}, "notes": ["The gradients are for atoms at rest. Vzz is the tensor's principal value of largest size. A coupling is the size of eQVzz/h, for the isotope's tabulated quadrupole moment Q (Stone, IAEA, INDC(NDS)-0833, 2021). A site's number counts its element's sites in the structure's order."], "caution": "Some of these results are doubtful; see the notes after them.", "structure": {"cell": {"a": 11.276, "b": 3.602, "c": 7.933, "beta": 124.93}, "sites": [["Zr", "4i", 0.088, 0, 0.3771], ["Zr", "4i", 0.3196, 0, 0.9082], ["Cu", "4i", 0.382, 0, 0.3335], ["S", "2a", 0, 0, 0]], "relaxed_in": "r²SCAN", "starting_structure": "a calculated one from the Alexandria database"}, "values": {"sites": {"Zr1": {"Vzz_1e21_V_per_m2": -3.74, "asymmetry": 0.46, "isotope": "91Zr", "quadrupole_coupling_size_MHz": 15.9, "highest_NQR_line_MHz": 4.6}, "Zr2": {"Vzz_1e21_V_per_m2": -1.91, "asymmetry": 0.94, "isotope": "91Zr", "quadrupole_coupling_size_MHz": 8.11, "highest_NQR_line_MHz": 2.17}, "Cu": {"Vzz_1e21_V_per_m2": -4.07, "asymmetry": 0.39, "Vzz_axis": "at 15° to its shortest bond (to Cu)", "isotope": "63Cu", "quadrupole_coupling_size_MHz": 21.6, "highest_NQR_line_MHz": 11.1}, "S": {"Vzz_1e21_V_per_m2": -0.75, "asymmetry": 0.85, "isotope": "33S", "quadrupole_coupling_size_MHz": 1.26, "highest_NQR_line_MHz": 0.699}}}, "ground_state": {"method": "r²SCAN", "program": "dft", "energy_above_hull_meV_per_atom": 35, "magnetic_order": "none"}, "notes_on_the_results": {"notes": ["By Löwdin's projections, Cu's d orbitals hold 9.61 electrons, and dxy + dx²−y² − (dxz + dyz)/2 − dz² is −0.01, with z along the axis of Vzz. These counts move charge from anions to cations, so they compare only between sites with like neighbours, and to about 0.03 electron. A positive imbalance makes Vzz more positive, but uneven p orbitals, which aren't counted, often outweigh it.", "At Zr1, Zr2 and S, a coarser mesh of k-points may change the gradient by up to a quarter, or by 0.04 × 10²¹ V/m² where it is small.", "Where the asymmetry is near 1, Vzz's sign and axis say little."]}, "run_times": {"this_property": ["r²SCAN single point with electric field gradients, 2 runs (7 atoms): 10 s (1,344 k-points) and 17 s (3,267 k-points) on 16 vCPUs (AMD EPYC).", "r²SCAN single point (7 atoms, 756 k-points): 15 s on 16 vCPUs (AMD EPYC).", "Together these used 11 vCPU-minutes."]}}